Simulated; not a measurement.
{"formula": "Sc3FeGa3Ge2", "space_group": "P-62m", "property": "magnetic ordering temperature, exchange couplings and magnons", "method": {"name": "r²SCAN linear response, with a classical Monte Carlo", "program": "The DFT code and UppASD 6.0.2"}, "notes": ["The spins are turned slightly, with all the electrons free to relax, and the energy is mapped on E = −Σ J e·e over pairs of unit vectors, so a positive J favours parallel spins.", "The model leaves out anisotropy, which can hold a collinear order against a small gain.", "The Curie–Weiss temperature is much rougher than an ordering temperature, and can have the wrong sign where couplings compete.", "A coupling's neighbours are the number of such pairs that an atom of its first site has, on average.", "The remaining notes are on the crystal's structure and ground state.", "r²SCAN puts the magnetic metals Cr, Fe and Co too low in energy beside many of their compounds, so one that has been made can seem unstable, most of all where that element is among its competing phases.", "r²SCAN can give a metal moments that are too large, or that the real one lacks, and can choose the wrong order."], "caution": "Some of these results are doubtful; see the notes after them.", "values": {"neel_temperature_K": 89, "mean_field_temperature_K": 575, "curie_weiss_temperature_K": -749, "model_keeps_the_order": false, "magnon_bandwidth_meV": null, "mean_spins_by_hirshfeld_partitioning_μB": {"Fe": 1.56}, "chief_couplings": [{"pair": "Fe–Fe", "distance_Å": 3.96, "neighbours": 2, "spins": "opposed", "J_meV": -79.9}, {"pair": "Fe–Fe", "distance_Å": 6.67, "neighbours": 6, "spins": "parallel", "J_meV": -0.9}, {"pair": "Fe–Fe", "distance_Å": 7.92, "neighbours": 2, "spins": "parallel", "J_meV": -7.0}]}, "structure": {"cell": {"a": 6.668, "c": 3.959}, "sites": [["Sc", "3f", 0.4039, 0, 0], ["Fe", "1a", 0, 0, 0], ["Ga", "3g", 0.7667, 0, 0.5], ["Ge", "2d", "1/3", "2/3", 0.5]], "relaxed_in": "r²SCAN", "starting_structure": "a calculated one from the Alexandria database"}, "ground_state": {"method": "r²SCAN", "program": "dft", "energy_above_hull_meV_per_atom": 18, "magnetic_order": "antiferromagnetic"}, "notes_on_the_results": {"notes": ["The state that began with all its spins parallel has lost its moments, and lies 54 meV per spin above this order in r²SCAN, which is far less than parallel spins do in the model. So its spins don't follow the model, and none of these values can be relied on.", "In this calculation it is a metal. The spins of Fe are given the atoms' own moments, by Hirshfeld's partitioning, since the DFT code's figure for the moment that turns with each is much smaller, or of the other sign. The magnons depend on that choice, and are rough.", "All of one atom's couplings add up to: Fe +148 meV. In such a sum each counts as positive where it favours this order. The model fades them out between 12 and 24 Å, and each sum is of the faded ones, though the chief couplings are given whole. In the model, parallel spins lie 171 meV per spin above this order, with the structure held.", "Cooled in UppASD, the model ends in a spiral or canted state, 0.14 meV per spin below this order. That gain is 0.2% of the cooled state's energy. In that state the Fe–Fe pairs at 6.67 Å that are parallel in this order have a mean cosine of −0.50, and the Fe–Fe pairs at 7.75 Å that are opposed in this order have a mean cosine of +0.50.", "In a classical Monte Carlo (UppASD) the cooled state orders at 89 K, against 575 K in mean field. That state isn't the collinear order that was calculated, but is nearly level with it and has no net moment either, so its temperatures are taken for the crystal's.", "The response is on a k-mesh of 448 points, with a smearing of 0.1 eV.", "A metal's distant couplings converge slowly. In our test on 142 metals of up to 16 atoms, by the force theorem, a k-mesh 1.5 times as fine, with the couplings faded out by 36 Å, changed the mean-field temperature by a median 1%. It changed those stiffnesses and magnon speeds that we would give as values by a median 3%, and one in ten by over 14%, and it reversed the order's stability against small turns in 9 of the metals."]}, "run_times": {"this_property": ["r²SCAN single point (18 atoms, 4×4×4 k-mesh, spin-polarised, light settings): 22 s on 4 vCPUs (AMD EPYC).", "r²SCAN single point with exchange couplings (18 atoms, 448 k-points, spin-polarised): 4.8 min on 16 vCPUs (Intel Xeon).", "UppASD, classical Heisenberg Monte Carlo temperature scan with the model's ground state and spin waves (2 spins and 378 couplings per cell, supercells of some thousands of spins): 3.4 min on 2 vCPUs (Intel Xeon).", "Together these used 86 vCPU-minutes."]}}